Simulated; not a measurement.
{"formula": "TlSn2Cl6", "space_group": "C2/m", "property": "Bader charges", "method": {"name": "r²SCAN+rVV10, with Bader's analysis of the density", "program": "our DFT code", "known_error": "In our tests on over 100 crystals, our DFT code's and VASP's mean charges of an element differed by 0.01 e in the median, and by about 0.3 e at most, in perchlorates, where our DFT code's match a calculation with all the electrons."}, "notes": ["A Bader charge is not an oxidation state: in a salt it's usually smaller, and in an alloy it also counts how the atoms share the space.", "Our own script averages the atoms' charges, and gives any maximum of the density on a bond between two like atoms of a non-metal or metalloid to those atoms.", "Electrons between the atoms, as in an electride, count as an atom's unless the density has a maximum there.", "The values leave out spin–orbit coupling."], "caution": "The crystal's structure or ground state is in some doubt; see the notes after the results.", "values": {"mean_charges_e": {"Tl": 0.78, "Sn": 1.48, "Cl": -0.62}, "mean_basin_volumes_Å3": {"Tl": 31.1, "Sn": 22.1, "Cl": 32.6}}, "structure": {"cell": {"a": 12.559, "b": 5.226, "c": 9.827, "beta": 120.52}, "sites": [["Tl", "2a", 0, 0, 0], ["Sn", "4i", 0.1972, 0, 0.6675], ["Cl", "4i", 0.007, 0, 0.6826], ["Cl", "4i", 0.2916, 0, 0.3657], ["Cl", "4i", 0.3345, 0, 0.9587]], "relaxed_in": "r²SCAN+rVV10", "starting_structure": "a calculated one from the Alexandria database"}, "ground_state": {"method": "r²SCAN+rVV10", "program": "our DFT code", "energy_above_hull_meV_per_atom": 127, "magnetic_order": "none"}, "notes_on_the_results": {"notes": ["The basins leave out 3% of the cell, where the density is under 0.001 electrons per bohr³.", "The remaining notes are on the crystal's structure and ground state.", "The crystal's relaxation moved far from the starting structure.", "In our runs, under 1% of the halogen-rich crystals that began from a measured structure were metals without moments. So the real crystal may distort, split its valences or take moments, and have a gap, though HSE06 seldom opened one in such a metal's own structure."]}, "run_times": {"this_property": ["Our DFT code, r²SCAN+rVV10 single point with Bader charges (9 atoms, 375 k-points): 9 s on 16 vCPUs (AMD EPYC)."]}}